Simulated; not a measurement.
{"formula": "Pd2RhSe4", "space_group": "P-1", "property": "optical response and colour of a metal", "method": {"name": "r²SCAN", "program": "dft", "known_error": "In our tests on 21 metals, its reflectance near 633 nm missed the measured one by 4 percentage points in the median, but by 19 to 28 in copper, TiN and AuAl₂, and in an earlier test by 38 in VN."}, "notes": ["The spectrum is that of independent particles, without local fields or spin–orbit coupling. The free electrons' damping isn't calculated, but taken as 0.1 eV. The transitions between bands are smeared by 0.1 eV, and their lifetimes, which would smooth peaks and dips, are left out.", "A reflectance is a flat surface's at normal incidence, and the colour is that of its mirror reflection in daylight. They and ε are means over polarisations. The film is free-standing and has that mean ε, and the sunlight is AM1.5G. The sphere is far smaller than the wavelength, and a value for a range is a mean over photon energy.", "The lowest plasmon is taken as the first energy at which ε₁ rises through zero with an ε₂ under 2, or under 5 if that zero is sharp. The strongest peak of energy loss can lie far higher. Over 8 eV ε₁ often grazes zero, so the plasmon can be many eV wide, and another zero could have counted. Its energy hasn't been tested against measurement."], "structure": {"cell": {"a": 3.937, "b": 6.245, "c": 6.289, "alpha": 64.55, "beta": 86.74, "gamma": 77.41}, "sites": [["Pd", "2i", 0.3371, 0.4522, 0.3114], ["Rh", "1a", 0, 0, 0], ["Se", "2i", 0.0923, 0.7777, 0.4412], ["Se", "2i", 0.4138, 0.2428, 0.0367]], "relaxed_in": "r²SCAN", "starting_structure": "a calculated one from the Alexandria database"}, "values": {"unscreened_plasma_energy_of_free_electrons_eV": 2.96, "least_unscreened_plasma_energy_over_polarisations_eV": 2.69, "polarisation_of_plasmon_and_onset": "in the direction in which the crystal conducts best", "lowest_plasmon_eV": 20.25, "interband_onset_eV": null, "reflectance_percent": {"450 nm": 52, "550 nm": 54, "633 nm": 55, "650 nm": 55}, "permittivity_at_633_nm": {"ε1": -0.19, "ε2": 21}, "interband_ε2": {"0.5 eV": 51, "0.75 eV": 39, "1 eV": 28, "1.25 eV": 25, "1.5 eV": 24, "2 eV": 20, "3 eV": 11, "5 eV": 4.8}, "plasmonic_quality_−ε1/ε2_at_633_nm": 0.01, "colour_CIELAB": {"L*": 78, "a*": 0, "b*": 2, "C*": 2}, "sunlight_absorbed_by_an_opaque_piece_percent": 44, "daylight_through_a_10_nm_film_percent": 24, "width_of_hyperbolic_range_eV": 0.0, "absorption_of_a_small_sphere_in_water_um2_per_um3": {"400 to 700 nm": 17, "700 to 1350 nm": 5.3}, "mean_interband_ε2_from_800_to_2500_nm": 32}, "ground_state": {"method": "r²SCAN", "program": "dft", "energy_above_hull_meV_per_atom": 81, "magnetic_order": "none"}, "notes_on_the_results": {"notes": ["The free electrons' plasma energy is 2.96 eV (3.3 at 33° from c, 2.9 at 31° from a and 2.7 at 54° from b). The plasmon is given for light polarised in the direction in which the crystal conducts best. That polarisation's ε₁ first rises through zero at 1.16 eV, but with an ε₂ of 28 that is too damped to count as a plasmon. The lowest zero that is sharp, or has little loss, is the plasmon at 20.25 eV.", "For light polarised in the direction in which the crystal conducts best, the ε₂ of the transitions between bands is already over 1 at 0.3 eV, the lowest energy that is looked at, so no onset is given. A clear window, in which it stays under 1 just above the plasmon, is looked for only where the plasmon lies under 5 eV.", "At 633 nm, by axis, ε is −4.2 + 20i along c, −0.71 + 23i at 28° from b and 4.3 + 19i nearly perpendicular to the bc plane. Depending on the polarisation, the reflectance runs from 50 to 57%, a contrast of 7 points.", "The absorption of a small sphere of it in water has no strong, clear peak between 0.5 and 5 eV, but rises to 72 μm² per μm³ by 5 eV. The sphere's plasmon needs ε₁ near −3.5 and a small ε₂.", "From 0.38 eV to 2.49 eV, ε₁ is negative for one polarisation and positive for another, and that is the widest of several such stretches. But to count as hyperbolic it has to be larger in size than ε₂ in both, and no such range is 0.05 eV wide. Within that stretch it comes nearest at 0.85 eV, where ε is −12 + 35i at 16° from c and 9.6 + 29i at 9° from a."]}, "run_times": {"this_property": ["r²SCAN single point with independent-particle optics (7 atoms, 462 k-points, 115 bands, k·p interpolation between the k-points): 1.7 min on 16 vCPUs (Intel Xeon)."]}}